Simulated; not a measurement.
{"formula": "Mg2V2O7", "space_group": "P2_1/c", "property": "point defect", "of": {"defect": "Li on Mg's site", "site": ["Mg", "4e", 0.3077, 0.1105, 0.1811]}, "method": {"name": "DD-RSH-CAM supercell at one k-point, with the atoms held where r²SCAN left them after a search in PBEsol, and corrected for its size", "program": "VASP 6.6.1, with our DFT code for the band gap and the permittivities, and pydefect 0.10.1 for the correction", "known_error": "Four deep acceptors' levels were 0.4 to 1.2 eV deeper than measured."}, "notes": ["VASP then ran DD-RSH-CAM on four of the defect's structures and on the perfect cell, with the atoms held. Those are the states that were stable in r²SCAN or might become so, and the hybrid hasn't tested any other charge. The valence-band top is the perfect cell's highest level, moved by r²SCAN's step from its k-point to the true top, and the gap of 6.7 eV is DD-RSH-CAM's by our DFT code. DD-RSH-CAM's share of exact exchange falls from 100% at short range to 28% at long range, which is the inverse of the crystal's electronic permittivity, and is half way between at 0.3 Å. Where a band edge is made of d levels whose shell isn't full, DD-RSH-CAM's gap can be far too wide: by 1 to 3 eV in the monoxides from MnO to NiO (Liu et al., 2020, J. Phys.: Condens. Matter 32, 015502). In our tests it is 0.7 eV too wide in TiO₂, whose shell is empty, and in LiCoO₂, whose cobalt has no moment, it is 6.5 eV where HSE06 gives 4.2.", "This Li has no valence electron left to give once the defect's charge is −1, so at +1 the further holes are on the host's atoms. Only the nearest neighbours are listed, so longer bonds may be left out.", "The remaining notes are on the crystal's structure and ground state.", "In our tests on thirteen oxides of pentavalent V, the gap in r²SCAN was from 13% narrower than the measured one to 30% wider, and more often wider."], "caution": "Some of these results are doubtful; see the notes after them.", "values": {"host_band_gap_eV": 6.67, "stable_charges": [1, 0, -1], "transition_levels": [{"charges": "+1/0", "above_valence_band_eV": 1.71, "below_conduction_band_eV": 4.96}, {"charges": "0/-1", "above_valence_band_eV": 2.32, "below_conduction_band_eV": 4.35}]}, "structure": {"cell": {"a": 6.602, "b": 8.388, "c": 9.457, "beta": 100.71}, "sites": [["Mg", "4e", 0.1469, 0.1215, 0.4637], ["Mg", "4e", 0.3077, 0.1105, 0.1811], ["V", "4e", 0.1931, 0.02, 0.8143], ["V", "4e", 0.3595, 0.7419, 0.0308], ["O", "4e", 0.0288, 0.0781, 0.2472], ["O", "4e", 0.149, 0.6216, 0.9956], ["O", "4e", 0.1718, 0.1309, 0.9598], ["O", "4e", 0.2519, 0.1406, 0.6845], ["O", "4e", 0.3226, 0.6278, 0.652], ["O", "4e", 0.3917, 0.6297, 0.3767], ["O", "4e", 0.4295, 0.1307, 0.399]], "relaxed_in": "r²SCAN", "starting_structure": "a measured one from the Crystallography Open Database"}, "ground_state": {"method": "r²SCAN", "program": "our DFT code", "energy_above_hull_meV_per_atom": 0, "magnetic_order": "none"}, "notes_on_the_results": {"notes": ["Charges from +3 to −1 were calculated, in a supercell of 88 atoms whose images lie 10.5 Å apart. There, at one mean-value k-point, away from Γ, VASP relaxed 15 defect structures with PBEsol, and then, with r²SCAN, the best at each charge that the defect held. A relaxation stops, often at its first step in the second functional, once it is predicted to gain under 4 meV more in the first or 8 meV in the second, and that gain is counted. One that runs out of steps may have up to 50 meV left. The size correction (after Kumagai and Oba) uses a static permittivity of 7.2 to 9.2 by axis. Of two sites it is on the one that is lowest at a charge of −1, by 0.03 eV in PBEsol. Its other charges were started only there, and on another site its levels may differ.", "As the Fermi level rises through the gap, the defect's charge goes from +1 to 0, then −1. (+1/0) lies 1.71 eV above the valence-band top and 4.96 eV below the conduction-band bottom. (0/−1) lies 2.32 eV above the valence-band top and 4.35 eV below the conduction-band bottom.", "Counting from the valence-band top, the study from r²SCAN's energies, in HSE06's gap of 4.8 eV, has (+1/0) unsettled at 0.46 eV; (0/−1) at 1.16 eV. That puts (0/−1) 3.63 eV below HSE06's conduction-band bottom. That study's energy at a charge of 0 isn't plain r²SCAN's, whose self-interaction tends to spread a carrier. The trapped hole's energy is taken from its orbital, as calculated in the same structure without that carrier.", "At a charge of −1, it has 6 O at 1.99 to 2.27 Å, where Mg had 6 O at 2.02 to 2.16 Å. At a charge of 0, with one unpaired electron and 89% of the atoms' spin on two O and one V, it has 6 O at 1.93 to 2.35 Å, where Mg had 6 O at 2.02 to 2.16 Å. At a charge of +1, it has 5 O at 1.94 to 2.20 Å, where Mg had 6 O at 2.02 to 2.16 Å (of which 1 O is now 2.58 Å away), and lies 0.5 Å off the site, and 2 O atoms have moved 0.6 to 0.8 Å off their sites, and two O have formed a bond of 1.43 Å.", "At a charge of +1, DD-RSH-CAM leaves a force of 2.2 eV/Å, net of any in the perfect cell, on an atom, so that state might gain up to some tenths of an eV by relaxing. With self-interaction taken out, the study in r²SCAN traps a hole 1.16 eV from the valence-band top, at a charge of 0. Methods can differ by half an eV or more on such a carrier, even on one structure.", "In the study in r²SCAN, the last hole at a charge of +1 is bound hardly more deeply, if at all, than one that traps itself in the perfect crystal, which gains 0.53 eV with its self-interaction avoided. So it may belong or pass to the host, and that charge may not be stable."]}, "run_times": {"this_property": ["Our DFT code, r²SCAN DFPT permittivity and Born charges with their ground state (44 atoms, 24 k-points, further k-points of its own for the field's response): 33 s on 16 vCPUs (AMD EPYC).", "Our DFT code, RPA@r²SCAN dielectric matrix at one q-point with its ground state (44 atoms, 2 k-points, 2,147 empty bands, 100 eV screening cutoff): 2.6 min on 16 vCPUs (AMD EPYC).", "Our DFT code, DD-RSH-CAM single point (44 atoms, 12 k-points): 3.4 min on 16 vCPUs (AMD EPYC).", "Our DFT code, DD-RSH-CAM's screened stand-in single point with band energies (44 atoms, 12 k-points, bands at 3 k-points): 4.7 min on 16 vCPUs (AMD EPYC).", "Our DFT code, r²SCAN single point (44 atoms, 24 k-points): 8 s on 16 vCPUs (AMD EPYC).", "Our DFT code, HSE06 single point with band energies (44 atoms, 12 k-points, bands at 3 k-points): 3.8 min on 16 vCPUs (AMD EPYC).", "Our DFT code, r²SCAN single point with band energies (44 atoms, 36 k-points, bands at 4 k-points): 12 s on 16 vCPUs (AMD EPYC).", "Our DFT code, r²SCAN DFPT Γ-point phonons, permittivity and Born charges with their ground state (44 atoms, 24 k-points, further k-points of its own for the field's response): 3.5 min on 16 vCPUs (AMD EPYC).", "pydefect, finite-size charge corrections, 25 runs: 2 to 4 s each on 4 vCPUs, summing to 67 s.", "Its runs, timed or not, include those on the perfect crystal, and the semilocal search for the defect's structures."]}}